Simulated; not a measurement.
{"formula": "Ba3ZnON2", "space_group": "P4/mmm", "property": "point defect", "of": {"defect": "Li on Zn's site"}, "method": {"name": "DD-RSH-CAM supercell at one k-point, with the atoms held where r²SCAN left them after a search in PBEsol, and corrected for its size", "program": "VASP 6.6.1, with our DFT code for the band gap and the permittivities, and pydefect 0.10.1 for the correction", "known_error": "Four deep acceptors' levels were 0.4 to 1.2 eV deeper than measured."}, "notes": ["Charges from +1 to −1 were calculated, in a supercell of 56 atoms whose images lie 11.6 Å apart. There, at one mean-value k-point, away from Γ, VASP relaxed nine defect structures with PBEsol, and then, with r²SCAN, the best at each charge that the defect held. A relaxation stops, often at its first step in the second functional, once it is predicted to gain under 4 meV more in the first or 8 meV in the second, and that gain is counted. One that runs out of steps may have up to 50 meV left. The size correction (after Kumagai and Oba) uses a static permittivity of 53 to 56 by axis.", "Only the nearest neighbours are listed, so longer bonds may be left out.", "In our tests on nine oxides of Zn, Cd or main-group metals, DD-RSH-CAM's gap was always wider than the measured one, by 0.7 eV on average. So this gap may be too wide, and levels may lie nearer one edge or both than is given."], "caution": "Some of these results are doubtful; see the notes after them.", "values": {"host_band_gap_eV": 1.77, "stable_charges": [0, -1], "transition_levels": [{"charges": "0/-1", "above_valence_band_eV": 0.83, "below_conduction_band_eV": 0.94}]}, "structure": {"cell": {"a": 4.107, "c": 9.167}, "sites": [["Ba", "1a", 0, 0, 0], ["Ba", "2h", 0.5, 0.5, 0.2818], ["Zn", "1b", 0, 0, 0.5], ["O", "1c", 0.5, 0.5, 0], ["N", "2g", 0, 0, 0.3011]], "relaxed_in": "r²SCAN", "starting_structure": "a calculated one from the Materials Project"}, "ground_state": {"method": "r²SCAN", "program": "our DFT code", "energy_above_hull_meV_per_atom": 9, "magnetic_order": "none"}, "notes_on_the_results": {"notes": ["VASP then ran DD-RSH-CAM on two of the defect's structures and on the perfect cell, with the atoms held. Those are the states that were stable in r²SCAN or might become so, and the hybrid hasn't tested any other charge. The valence-band top is the perfect cell's highest level, moved by r²SCAN's step from its k-point to the true top, and the gap of 1.8 eV is DD-RSH-CAM's by our DFT code. DD-RSH-CAM's share of exact exchange falls from 100% at short range to 17% at long range, which is the inverse of the crystal's electronic permittivity, and is half way between at 0.4 Å.", "As the Fermi level rises through the gap, the defect's charge goes from 0 to −1. (0/−1) lies 0.83 eV above the valence-band top and 0.94 eV below the conduction-band bottom. No positive state was found to be stable in the gap.", "Counting from the valence-band top, the study from r²SCAN's energies, in HSE06's gap of 1.3 eV, has (0/−1) shallow, under 0.01 eV from the valence-band top by a hydrogen-like model.", "At a charge of −1, it has 2 N at 1.92 Å, where Zn had 2 N at 1.82 Å. At a charge of 0, with one unpaired electron and 60% of the atoms' spin on one N, it has 2 N at 1.91 Å, where Zn had 2 N at 1.82 Å.", "At a charge of 0, DD-RSH-CAM leaves a force of 0.9 eV/Å, net of any in the perfect cell, on an atom, so that state might gain up to some tenths of an eV by relaxing.", "The remaining notes are on the crystal's structure and ground state.", "At its size, the gap in r²SCAN is typically 20 to 40% too narrow, by our tests, and can be under half the real one."]}, "run_times": {"this_property": ["Our DFT code, r²SCAN DFPT permittivity and Born charges with their ground state (7 atoms, 256 k-points, further k-points of its own for the field's response): 26 s on 16 vCPUs (AMD EPYC).", "Our DFT code, RPA@r²SCAN dielectric matrix at one q-point with its ground state (7 atoms, 4 k-points, 645 empty bands, 150 eV screening cutoff): 11 s on 16 vCPUs (Intel Xeon).", "Our DFT code, DD-RSH-CAM single point (7 atoms, 147 k-points): 44 s on 16 vCPUs (Intel Xeon).", "Our DFT code, DD-RSH-CAM's screened stand-in single point with band energies (7 atoms, 147 k-points, bands at 2 k-points): 76 s on 16 vCPUs (Intel Xeon).", "Our DFT code, r²SCAN single point (7 atoms, 64 k-points): 7 s on 4 vCPUs (Intel Xeon).", "Our DFT code, HSE06 single point with band energies (7 atoms, 147 k-points, bands at 2 k-points): 57 s on 16 vCPUs (Intel Xeon).", "Our DFT code, r²SCAN single point with band energies (7 atoms, 128 k-points, bands at 4 k-points): 9 s on 4 vCPUs (Intel Xeon).", "Our DFT code, r²SCAN DFPT Γ-point phonons, permittivity and Born charges with their ground state (7 atoms, 256 k-points, further k-points of its own for the field's response): 50 s on 16 vCPUs (AMD EPYC).", "Our DFT code, r²SCAN DFPT Γ-point phonons with their ground state (7 atoms, 968 k-points): 51 s on 16 vCPUs (AMD EPYC).", "pydefect, finite-size charge corrections, 9 runs: 2 to 3 s each on 4 vCPUs, summing to 19 s.", "Its runs, timed or not, include those on the perfect crystal, and the semilocal search for the defect's structures."]}}